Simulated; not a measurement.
{"film": "amorphous In–Zn oxide (In:Zn = 1:5)", "defect": "two H in an oxygen vacancy", "method": "Plane-wave PAW DFT in VASP 6.6.1, with the potentials In_d, Ga_d_GW, Zn, O and H, at 450 eV, in a periodic amorphous cell of about 72 metal atoms, made self-consistent at the one k-point (¼, ¼, ¼). Each run begins with a rough one in PBEsol, which in a charged cell gives a BRMIX warning, as it starts from neutral atoms. Every run is a single point at a structure that r²SCAN relaxed in our DFT code, in a cell that a learned potential had quenched. A defect's structure is a minimum from a search about one site. It needn't be the lowest there, nor its charge the stable one. The cell has one defect for about 100 O, and a uniform background cancels any charge. Its O are matched to the perfect film's by the least movement, which also names any vacant site, and a distance from the defect is from the nearest of that site and its H. r²SCAN and LAK are meta-GGAs, and HSE06 is a screened hybrid. A quadrupole coupling, as NMR sees it, is C_Q = eQV_zz/h, where V_zz is the largest principal value in size of the electric field gradient at the nucleus, with the atoms at rest and no spin. η is that tensor's asymmetry, from 0 to 1, and near 1 the sign of C_Q means little. Q is 2.85783 for ²H, −25.58 for ¹⁷O, 772 for ¹¹⁵In, 107 for ⁷¹Ga and 122 for ⁶⁷Zn, in mb (Pyykkö, Mol. Phys. 116, 1328, 2018), the last good to 8%. The cores are frozen, so their polarisation is left out. The atoms described are any H, any hydroxyl's O, the nearest metal to any H on metal and, where electrons are trapped, the nearby metal or pair of metals whose spheres gain most s electrons in r²SCAN. Beside an H, those must also match the metals that hold the electrons in our DFT code. If that leaves no O or no metal, the most changed one is added, which is that within 4 Å whose 1s level the defect moves most, up or down. In, Ga and Zn count as bonded to O within 2.65, 2.35 and 2.5 Å, and to H within 2.45, 2.2 and 2.25, and H to O within 1.3.", "film's_making": "The film is modelled by 6 cubic, periodic and stoichiometric cells of 150 atoms, with no surface and no hydrogen of their own. A learned potential cooled each from a melt, at 30 K/ps from 1,900 to 700 K, at no pressure. Most compositions were cooled more slowly, but those like this one then tend to crystallise. 2 more of this film's cells were dropped for beginning to crystallise. r²SCAN relaxed the cells to zero pressure, though a cube keeps a shear stress of about 1 GPa, and aged them: it put a vacancy (neutral, and +2) or a proton at each O, or a hydride beside each metal atom, relaxed, undid that and relaxed again, and kept any form that was over 0.04 eV lower with no O–O or metal–metal bond. A wider search can still find lower ones. A sputtered or ALD film isn't made so, and its structure may differ.", "known_errors": "Against PySCF's r²SCAN with all electrons in 11 small molecules, the gradients at In, Ga and Zn were on average 10 to 12% too small with the usual potentials, and 2 to 4% with semicore ones, which free the next s and p shells. With either they were about 4% too small at O, and 3% too large at H. In four cells of amorphous InGaZnO₄, semicore potentials raised In's by 10%, Ga's by 9% and Zn's by 4%. No value here is corrected for that. In five defects' cells with the usual potentials, a cutoff of 600 eV or four k-points moved an element's in r²SCAN by under 1% on average. No larger cell was tried, and no second code has repeated a film.", "lab_check": "Against seven measured couplings of Zn, Ga and O in crystalline oxides and hydroxides, r²SCAN's median miss was 20%, which misses our bar of 15%, LAK's 20% and HSE06's 18%. r²SCAN's were 20 to 26% too small at three Ga, 43% at the one Zn, and up to 17% too large at three O. With semicore potentials, which we tried afterwards, its median miss was 18%. We found none at In or H, or in a film.", "series": "Quadrupole couplings: pairs of H in oxygen vacancies in amorphous In–Zn oxide (In:Zn = 1:5)", "cell": {"name": "cell 6, site 120", "atoms_with_no_defect": "In12 Zn60 O78", "side_Å": 12.22, "film's_density_g/cm³": 5.92}, "charge": "+2", "hydrogen_is": "one H on metal and a hydroxyl", "metals_about_the_vacant_site_in_the_perfect_film": "Zn4", "atoms_within_4_Å_of_the_defect_or_described_below,_by_their_numbers_in_this_cell,_xyz_in_Å": "the vacant site: 0.10 -0.38 -0.21; H 149: 0.00 0.00 0.00; H 150: -1.07 -3.10 -1.81; O 107: -0.92 -3.91 -2.38; Zn 42: -0.82 1.34 -0.56; Zn 41: 0.28 -0.19 1.66; O 87: -1.66 -1.62 -1.19; Zn 53: -0.36 -0.65 -2.31; Zn 38: 2.43 -0.23 -0.51; Zn 18: -3.24 -2.03 -2.15; Zn 26: -0.80 -3.37 -4.31; O 90: 1.63 -0.35 -2.29; O 133: 2.25 1.27 0.67; Zn 65: -1.77 -2.09 0.77; In 10: -2.44 -5.46 -2.27; Zn 22: 0.78 -5.08 -2.40; O 89: -0.47 -1.45 -4.12; O 111: -1.50 -0.86 2.35; O 142: -3.88 -4.01 -1.97; O 101: -0.32 -3.36 1.05; O 117: 1.84 -1.43 1.97; O 80: -0.88 1.27 -2.57; O 121: -2.60 1.48 0.27; Zn 33: -0.64 -5.31 0.38; O 135: 0.32 1.33 2.86; O 145: 1.11 -5.04 -0.47; O 77: -0.36 3.24 -0.17; O 84: 2.94 -2.13 -0.69; In 4: 1.75 -3.20 0.64; Zn 19: 1.63 3.03 0.23; Zn 56: -2.75 0.66 2.09; O 99: -0.57 5.65 -2.60; O 98: -2.28 6.04 -0.24; O 134: 2.28 -4.05 -3.09; Zn 32: -4.43 -3.43 -0.23; O 94: -4.06 -2.14 -3.89; Zn 24: 2.51 -2.14 -2.70; O 137: -2.27 -4.20 -5.28; Zn 40: 2.37 1.43 -2.87; Zn 64: 2.57 1.27 2.71; O 106: -3.44 -2.97 1.35", "nuclei": [{"nucleus": "²H of atom 149", "is": "an H on metal", "neighbours_(and_how_many_O_each_metal_has)": "Zn at 1.66 Å (3 O), Zn at 1.69 Å (3 O); nearest O at 2.61 and 2.67 Å", "C_Q_MHz": {"r²SCAN": 0.056, "LAK": 0.058, "HSE06": 0.059}, "η": {"r²SCAN": 0.56, "LAK": 0.56, "HSE06": 0.57}}, {"nucleus": "²H of atom 150", "is": "a hydroxyl's H", "neighbours_(and_how_many_O_each_metal_has)": "nearest O at 0.999 and 1.71 Å; its O has Zn at 2.01 Å (4 O), Zn at 2.06 Å (4 O), In at 2.17 Å (5 O)", "C_Q_MHz": {"r²SCAN": 0.196, "LAK": 0.194, "HSE06": 0.195}, "η": {"r²SCAN": 0.04, "LAK": 0.04, "HSE06": 0.04}}, {"nucleus": "¹⁷O of atom 107", "is": "a hydroxyl's O", "neighbours_(and_how_many_O_each_metal_has)": "Zn at 2.01 Å (4 O), Zn at 2.06 Å (4 O), In at 2.17 Å (5 O); H at 0.999 Å", "from_the_defect_Å": 1.0, "in_the_perfect_film": "Zn at 1.97 Å (4 O), Zn at 2.04 Å (4 O), Zn at 2.07 Å (4 O), In at 2.13 Å (5 O)", "moved_from_there_Å": 0.31, "in_the_perfect_film_in_r²SCAN": {"C_Q_MHz": 2.27, "η": 0.44}, "C_Q_MHz": {"r²SCAN": -4.83, "LAK": -5.08, "HSE06": -4.89}, "η": {"r²SCAN": 0.45, "LAK": 0.41, "HSE06": 0.46}}, {"nucleus": "⁶⁷Zn of atom 42", "is": "the nearest metal to an H on metal", "neighbours": "O at 1.98, 1.99 and 2.01 Å; H at 1.66 Å; nearest metal Zn at 2.69 Å", "from_the_defect_Å": 1.66, "in_the_perfect_film": "O at 1.96, 1.97, 1.99 and 2.06 Å; nearest metal Zn at 2.64 Å", "moved_from_there_Å": 0.14, "in_the_perfect_film_in_r²SCAN": {"C_Q_MHz": 19.9, "η": 0.82}, "C_Q_MHz": {"r²SCAN": 11.1, "LAK": 11.4, "HSE06": 11.2}, "η": {"r²SCAN": 0.53, "LAK": 0.57, "HSE06": 0.57}}], "other_atoms_within_4_Å": {"columns": "the atom (and its neighbours), its distance from the defect in Å, C_Q in MHz in the perfect film in r²SCAN, the same here in r²SCAN, LAK and HSE06, and η here in r²SCAN", "rows": ["Zn 41 (3 O and 1 H, was 4 O) 1.69 14.2 8.9 8.9 9.0 0.86", "O 87 (Zn3, was Zn4) 1.71 -2.07 3.98 3.77 4.06 0.23", "Zn 53 (4 O) 2.17 -15.8 10.8 11.1 11.2 0.97", "Zn 38 (4 O) 2.35 18.9 28.5 29.0 29.2 0.93", "Zn 18 (4 O) 2.44 25.5 -28.9 -29.2 -30.7 0.40", "Zn 26 (4 O) 2.53 -12.3 14.1 14.3 14.7 0.77", "O 90 (Zn4) 2.58 -4.28 -2.95 -2.91 -3.00 0.66", "O 133 (Zn4) 2.67 -2.63 -3.19 -3.12 -3.22 0.67", "Zn 65 (4 O) 2.72 -12.8 9.5 9.7 9.7 0.59", "In 10 (5 O) 2.76 129 190 189 201 0.56", "Zn 22 (4 O) 2.77 15.2 20.6 21.1 21.3 0.80", "O 89 (Zn4) 2.90 1.39 0.71 0.71 0.73 0.39", "O 111 (Zn4) 2.92 2.72 2.59 2.53 2.65 0.76", "O 142 (InZn3) 2.95 -2.64 2.92 2.75 3.06 0.82", "O 101 (InZn3) 2.97 -3.05 2.29 2.21 -2.40 0.97", "O 117 (In2Zn2) 2.97 2.83 2.69 2.57 2.79 0.56", "O 80 (Zn4) 3.00 -3.26 -3.50 -3.38 -3.58 0.67", "O 121 (InZn3) 3.01 -1.59 1.06 1.01 1.12 0.40", "Zn 33 (4 O) 3.14 20.7 22.2 22.7 22.7 0.67", "O 135 (Zn4) 3.17 2.95 3.16 3.06 3.25 0.66", "O 145 (InZn3) 3.21 -1.77 -1.78 -1.70 -1.89 0.61", "O 77 (InZn3) 3.26 2.08 2.23 2.08 2.36 0.76", "O 84 (In2Zn2) 3.37 -2.54 -2.39 -2.21 -2.65 0.46", "In 4 (5 O) 3.37 -156 -162 -160 -172 0.83", "Zn 19 (4 O) 3.45 -24.3 21.7 22.2 22.2 0.97", "Zn 56 (4 O) 3.52 14.7 17.6 18.2 18.0 0.48", "O 99 (InZn3) 3.59 5.01 5.04 4.83 5.22 0.37", "O 98 (In2Zn2) 3.65 1.70 1.81 1.69 1.91 0.55", "O 134 (InZn3) 3.71 2.28 2.59 2.49 2.71 0.65", "Zn 32 (4 O) 3.73 20.9 29.1 29.6 29.6 0.42", "O 94 (Zn4) 3.76 0.96 -2.41 -2.32 -2.47 0.77", "Zn 24 (4 O) 3.82 -23.5 37.3 38.1 37.4 0.28", "O 137 (InZn3) 3.83 3.53 2.66 2.49 2.77 0.74", "Zn 40 (4 O) 3.94 -19.6 20.1 20.6 20.5 0.94", "Zn 64 (5 O) 3.94 9.0 10.3 10.6 10.6 0.66", "O 106 (InZn3) 3.95 2.52 2.36 2.24 2.47 0.22"]}, "run_times": ["r²SCAN ground state, with core levels and field gradients, in VASP, 2 runs (150 to 151 atoms): 372 to 516 s each on 16 vCPUs (AMD EPYC).", "LAK ground state, with core levels and field gradients, in VASP (151 atoms): 625 s on 16 vCPUs (AMD EPYC).", "HSE06 ground state, with core levels and field gradients, in VASP (151 atoms): 2,962 s on 16 vCPUs (AMD EPYC)."]}